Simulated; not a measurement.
{"material": "amorphous Ge₁₈Te₈₂", "family": "selector and phase-change alloys", "design": {"base": "Te", "second": "Ge", "second_percent": 18, "third": null, "third_percent": 0, "fourth": null, "fourth_percent": 0}, "nominal_atomic_percent": {"Ge": 18.0, "Te": 82.0}, "method": "One cell of this glass, which learned potentials quenched from the melt and DFT then relaxed. One cell's values scatter about the glass's. The melts were cooled under a load, which was chosen to bring six trial glasses near their measured densities. So fast a quench leaves more disorder than a real glass has, and the composition may really crystallise or unmix. VASP then calculated the cells in r²SCAN+rVV10 at one k-point, without spin. A cell counts as relaxed if no force is over 0.15 eV/Å. A learned potential proposes how the ions follow a strain or a field, and directions in which it slides are pinned. That can leave one cell's modulus a fifth too high. The moduli are Voigt's averages, an upper bound. Neighbours are counted within 0.4 Å of the sum of their covalent radii but not across four-membered rings, and their means are over the atoms. The mean bond length averages each kind of bond's median. The formation energy is from the elements' crystals and molecules, whose runs had their own cutoff and k-meshes, with no correction. The electrons' responses are plain r²SCAN's. The spectrum is of independent electrons on a finer mesh, with the empty bands raised by HSE06's shift. Tauc's line is fitted where α is 100,000 to 400,000 per cm. The index is at 1550 nm, from that spectrum alone. The index leaves out the defects' absorption, below the Tauc gap or under 0.25 eV in r²SCAN. A nearly gapless cell's index can be a fifth from the others'.", "check_against_measurements": {"summary": "Against measurements on chalcogenide films and glasses, this method's mean error, and its root-mean-square error in a change, were: density 3% low and 4% (32 cases, and 1 with no value); Young's modulus 14% low and 20% (32 cases); index 7% high and 11% (18 cases); dielectric constant κ 4% high and 24% (8 cases, and 2 with no value); Tauc gap 22% low and 29% (27 cases). Over amorphous materials of all sorts, they were 1% high and 2% for 50 bond lengths, and 1% high and 13% for 53 coordination numbers. Between like materials the Tauc gap did no better than predicting no change. There were too few cases to judge dielectric constant κ. No formation energy or thermal conductivity was compared.", "properties": {"density": {"bar": "met", "least_change_taken_as_resolved": "10%"}, "Young's modulus": {"bar": "missed, with an error in a change of 20%, against a bar of 13% and 44% for predicting no change", "least_change_taken_as_resolved": "22%"}, "refractive index": {"bar": "missed, with an error in a change of 11%, against a bar of 3.5% and 22% for predicting no change", "least_change_taken_as_resolved": "13%"}, "mean bond length": {"bar": "missed, with an error in a change of 2.7% among films, against a bar of 2% and 22% for predicting no change", "least_change_taken_as_resolved": "4%"}, "mean coordination number": {"bar": "missed, with an error in a change of 13% (15% among films), against a bar of 10% and 69% for predicting no change", "least_change_taken_as_resolved": "17%"}}, "failed": {"Tauc gap, between like materials": "an error in a change of 29%, against a bar of 9% and 24% for predicting no change"}}, "atoms_in_the_cell": {"Ge": 18, "Te": 82}, "density_g_per_cm3": 5.445, "youngs_modulus_gpa": 21.209, "mean_coordination": 2.62, "mean_bond_length_angstrom": 2.747, "formation_energy_ev_per_atom": 0.08, "bulk_modulus_gpa": 15.937, "shear_modulus_gpa": 8.296, "failures": [], "structure_from_the_learned_potential": {"cubic_cell_side_angstrom": 15.088, "positions_angstrom": {"Ge": [[10.644, 6.939, 6.333], [12.636, 12.926, 11.657], [6.054, 14.482, 1.708], [2.964, 1.602, 6.795], [4.685, 13.57, 8.269], [5.084, 11.277, 5.492], [2.979, 1.566, 9.319], [9.172, 2.251, 6.365], [2.199, 8.454, 8.953], [8.07, 9.804, 5.614], [12.904, 12.748, 0.173], [10.344, 8.456, 10.972], [13.661, 13.536, 4.094], [14.724, 8.961, 6.047], [13.5, 6.733, 9.32], [1.255, 13.907, 1.571], [0.632, 1.729, 3.839], [12.619, 2.891, 8.084]], "Te": [[6.686, 12.079, 9.124], [11.013, 11.156, 1.377], [5.557, 5.58, 3.998], [3.478, 4.229, 7.137], [8.611, 8.696, 3.276], [3.327, 14.338, 3.117], [11.459, 8.238, 15.031], [3.101, 14.216, 10.222], [11.394, 14.332, 13.469], [4.363, 11.242, 2.991], [5.697, 8.829, 6.274], [7.88, 8.654, 14.544], [11.858, 0.562, 9.115], [13.537, 11.074, 13.179], [7.454, 12.388, 5.715], [14.252, 11.272, 7.121], [8.156, 11.465, 0.214], [12.159, 14.974, 2.51], [4.75, 8.078, 9.496], [6.357, 5.306, 12.917], [10.045, 13.176, 3.202], [0.798, 2.645, 10.298], [5.509, 0.555, 6.906], [11.476, 4.998, 0.697], [0.061, 7.712, 12.765], [8.104, 1.394, 4.145], [15.079, 15.058, 5.65], [14.675, 4.858, 0.867], [2.399, 5.428, 0.724], [5.19, 8.43, 0.098], [1.888, 8.071, 2.918], [3.117, 4.102, 13.493], [5.347, 12.404, 0.08], [13.443, 6.728, 6.711], [8.415, 5.162, 11.091], [8.086, 5.779, 5.468], [14.869, 1.028, 1.445], [2.05, 9.79, 0.742], [10.015, 9.441, 7.319], [7.648, 4.023, 7.535], [8.196, 4.704, 1.0], [3.202, 2.058, 3.445], [8.572, 1.877, 11.985], [5.318, 8.519, 2.932], [3.078, 12.208, 6.788], [1.293, 10.662, 9.979], [5.394, 13.867, 12.678], [8.639, 7.435, 9.266], [14.468, 14.48, 10.616], [0.1, 3.283, 7.666], [2.595, 4.897, 4.563], [9.813, 3.089, 2.694], [14.389, 4.739, 13.199], [5.415, 11.341, 11.464], [14.806, 4.089, 4.388], [12.9, 2.367, 12.758], [1.909, 13.243, 14.257], [8.437, 14.253, 12.8], [8.667, 14.534, 0.605], [2.104, 9.669, 12.461], [12.585, 9.124, 9.827], [3.035, 1.438, 14.2], [0.967, 6.371, 10.004], [2.152, 8.365, 6.35], [4.372, 7.376, 12.205], [11.519, 3.255, 5.747], [15.009, 0.202, 13.26], [12.052, 12.048, 5.507], [11.295, 2.306, 15.055], [15.045, 11.902, 2.59], [10.872, 12.214, 9.852], [14.283, 8.739, 0.202], [5.757, 1.325, 14.923], [11.166, 7.696, 3.815], [14.22, 8.498, 3.505], [4.747, 3.081, 10.495], [12.012, 4.674, 9.96], [9.363, 0.112, 7.818], [5.745, 3.721, 1.827], [6.963, 1.448, 9.717], [10.586, 6.65, 12.845], [9.449, 10.784, 11.753]]}}, "structure_relaxed_by_dft": {"cubic_cell_side_angstrom": 15.311, "positions_angstrom": {"Ge": [[10.764, 7.02, 6.498], [12.695, 12.963, 12.316], [6.018, 14.761, 1.831], [3.159, 1.376, 6.57], [4.769, 13.596, 8.396], [5.14, 11.424, 5.449], [2.898, 1.24, 9.121], [9.461, 2.399, 6.423], [2.217, 8.366, 9.007], [8.158, 9.88, 5.756], [12.962, 13.151, 0.655], [10.38, 8.459, 11.217], [13.87, 13.97, 4.244], [14.914, 9.133, 6.128], [13.561, 6.847, 9.42], [1.222, 14.137, 1.56], [0.712, 1.85, 3.845], [12.949, 3.064, 8.025]], "Te": [[6.731, 12.114, 9.336], [11.031, 11.803, 2.03], [5.701, 5.79, 4.017], [3.625, 4.027, 7.204], [8.719, 8.727, 3.461], [3.272, 14.581, 3.111], [11.851, 8.08, 15.247], [3.197, 14.272, 10.348], [11.539, 14.716, 13.947], [4.224, 11.422, 2.965], [5.727, 9.007, 6.295], [8.323, 9.096, 14.834], [12.268, 0.742, 9.038], [12.998, 10.987, 14.085], [7.545, 12.466, 5.88], [14.366, 11.442, 7.335], [8.369, 11.914, 0.464], [12.359, 0.185, 2.676], [4.736, 7.83, 9.567], [6.202, 5.006, 12.76], [9.924, 14.111, 3.459], [0.773, 2.38, 10.203], [5.699, 0.294, 6.973], [11.796, 5.152, 0.733], [0.098, 7.834, 12.778], [8.322, 1.613, 4.197], [15.252, 0.241, 5.784], [15.081, 5.087, 0.598], [2.58, 5.648, 0.494], [5.613, 8.602, 15.266], [1.73, 8.256, 2.806], [3.192, 4.127, 13.587], [5.473, 12.644, 0.139], [13.579, 6.911, 6.789], [8.561, 5.231, 11.188], [8.081, 5.825, 5.612], [15.078, 1.064, 1.48], [1.95, 10.245, 0.845], [10.102, 9.563, 7.485], [7.761, 3.964, 7.657], [8.327, 4.849, 1.023], [3.287, 2.122, 3.353], [8.635, 1.875, 12.11], [5.336, 8.784, 2.659], [3.141, 12.367, 6.788], [1.541, 10.69, 9.943], [5.627, 14.127, 12.995], [8.76, 7.511, 9.364], [14.736, 14.093, 11.15], [0.243, 3.427, 7.666], [2.752, 4.974, 4.593], [10.104, 3.313, 2.591], [14.645, 4.757, 13.192], [5.501, 11.583, 11.733], [15.249, 4.291, 4.336], [13.216, 2.332, 12.837], [1.795, 13.308, 14.496], [8.601, 14.545, 13.089], [8.758, 14.931, 0.873], [2.03, 9.851, 12.523], [12.643, 9.215, 10.108], [3.094, 1.468, 14.33], [0.817, 6.428, 10.12], [2.086, 8.35, 6.402], [4.591, 7.256, 12.268], [11.725, 3.51, 5.74], [15.305, 0.204, 13.463], [12.348, 12.51, 5.815], [11.506, 2.37, 15.125], [15.182, 12.236, 2.751], [11.046, 12.271, 10.408], [14.588, 8.657, 0.15], [5.79, 1.335, 15.205], [11.241, 7.736, 3.94], [14.399, 8.71, 3.565], [4.697, 2.879, 10.16], [12.198, 4.682, 9.984], [9.855, 0.187, 7.764], [5.967, 3.817, 1.981], [7.102, 1.375, 9.753], [10.504, 6.504, 12.964], [9.467, 10.709, 12.181]]}}, "run_times": ["melt and quench on a learned NEP in LAMMPS, and an anneal on PET-MAD-S 1.6, 6 runs (100 atoms): 797 to 1,268 s each on 4 vCPUs (AMD EPYC).", "r²SCAN+rVV10 relaxation in VASP, 6 runs (100 atoms): 1,145 to 1,983 s each on 16 vCPUs (AMD EPYC, Intel Xeon).", "a step, with no result, 4 runs: 60 to 135 s each on 16 vCPUs (AMD EPYC, Intel Xeon).", "r²SCAN+rVV10 elastic constants in VASP, 6 runs (100 atoms): 953 to 1,528 s each on 16 vCPUs (AMD EPYC, Intel Xeon).", "HSE06 levels in VASP, 4 runs (100 atoms): 175 to 320 s each on 16 vCPUs (AMD EPYC, Intel Xeon).", "r²SCAN optical spectrum in VASP, 4 runs (100 atoms): 408 to 884 s each on 16 vCPUs (AMD EPYC, Intel Xeon)."]}